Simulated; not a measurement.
{"formula": "Ga4SbAs3", "space_group": "P-43m", "property": "vacancy", "of": {"defect": "Ga vacancy", "charge": 0}, "method": {"name": "r²SCAN+rVV10 supercell, relaxed in a fixed cell", "program": "dft", "known_error": "In 25 pure metals the vacancy's energy was 0.3 eV from the measured one on average and up to 1.1 eV off, and five vacancies other than O's in compounds with a gap were 0.2 to 1.1 eV too low; no alloy or metallic compound was checked, and of magnetic compounds only two oxides, whose O vacancies were 0.3 and 0.9 eV too high."}, "notes": ["It is in a supercell of 64 atoms that repeats every 11.5 Å.", "In the compound the chemical potential of Ga is at most its element's, and wherever it is lower, the vacancy costs less by as much.", "The search can miss a lower form, in which a neighbouring anion moves into the empty site. Our studies of charges, which also began from that form, put 8 of 47 such vacancies 0.3 to 1.2 eV lower when neutral.", "This functional tends to spread holes that may really be localised, with a distortion and a deep level, and no starting structure was made to localise a single one.", "Only the neutral defect was calculated, though in a crystal with a gap a charged one may cost less.", "The values leave out spin–orbit coupling.", "The remaining notes are on the crystal's structure and ground state.", "With spin–orbit coupling a gap in r²SCAN+rVV10 is usually too narrow, so it needn't be nearer the real one than the gap without."], "caution": "The crystal's structure or ground state is in some doubt; see the notes after the results.", "structure": {"cell": {"a": 5.764}, "sites": [["Ga", "4e", 0.2584, 0.2584, 0.2584], ["Sb", "1a", 0, 0, 0], ["As", "3c", 0, 0.5, 0.5]], "relaxed_in": "r²SCAN+rVV10", "starting_structure": "an ordered model of a disordered alloy, made by putting other elements into a structure from the Materials Project or the Crystallography Open Database and relaxing it with the learned potential PET-OMat"}, "values": {"formation_energy_with_its_atom_put_in_its_element_eV": 2.83, "the_same_with_no_atom_moved_eV": 3.47, "element_as": "α-Ga (space group Cmce)", "change_of_net_moment_muB": null}, "ground_state": {"method": "r²SCAN+rVV10", "program": "dft", "energy_above_hull_meV_per_atom": 29, "magnetic_order": "none"}, "notes_on_the_results": {"notes": ["Relaxing moves the nearest atoms: 3 As by 0.15 Å inwards; 1 Sb by 0.66 Å inwards. The distances that shorten by 0.4 Å or more, to under 3.6 Å, are 3 As–Sb from 4.08 to 3.35 Å.", "It has no moment in this cell, where both spins share an odd number of electrons equally, though a lone vacancy would have at least one unpaired. The crystal's gap in r²SCAN+rVV10 is 0.46 eV, and the vacancy leaves 3.0 holes in the valence band or near it. Electrons or holes crowd the band of so small a cell, and an estimate of that, 0.09 eV, has been taken off the energy.", "A learned potential (PET-OMat) gave DFT its first guess, and found no other low minimum by pushing the atoms around this vacancy. From the undistorted crystal, DFT reached the same energy. Two further starting structures for DFT had a new bond between two of the vacancy's anions. Those gave no clearly lower form.", "The remaining notes are on the crystal's structure and ground state.", "In r²SCAN+rVV10, a gap as narrow as this crystal's is often half the real one, or less."]}, "run_times": {"this_property": ["The learned potential PET-OMat, relaxations of a supercell with a vacancy (63 atoms, 1 defect position): 37 s on 16 vCPUs (AMD EPYC).", "r²SCAN+rVV10 relaxation in a fixed cell, 5 runs (2×2×2 k-mesh): from 33 s (64 atoms, 5 steps) to 77 s (63 atoms, 8 steps) on 16 vCPUs (AMD EPYC), summing to 4.3 min.", "r²SCAN+rVV10 single point, 10 runs (63 atoms): from 21 s (2×2×2 k-mesh) to 68 s (2×2×2 k-mesh, spin-polarised) on 16 vCPUs (AMD EPYC), summing to 8.4 min.", "r²SCAN+rVV10 single point (8 atoms, 4×4×4 k-mesh): 8 s on 4 vCPUs (AMD EPYC).", "Together these used 3.6 vCPU-hours.", "Its runs, timed or not, include those on the perfect crystal, but not any shared ones behind its element's energy."]}}